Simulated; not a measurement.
{"formula": "Cs2InF6", "space_group": "P6_3mc", "property": "band gap", "method": {"name": "HSE06, without phonons or spin–orbit coupling", "program": "The DFT code, with its own PAW data", "known_error": "We have no test on such magnets, and in our tests on 44 magnetic insulators of 3d metals HSE06 missed the measured gap by 0.7 eV on average."}, "notes": ["HSE06 with spin–orbit coupling isn't set up here for magnets.", "Spin–orbit coupling, which is left out, may change this gap.", "The remaining notes are on the crystal's structure and ground state.", "r²SCAN can give a metal moments that are too large, or that the real one lacks, and can choose the wrong order."], "caution": "The crystal's structure or ground state is in some doubt; see the notes after the results.", "structure": {"cell": {"a": 6.403, "c": 10.211}, "sites": [["Cs", "2a", 0, 0, 0], ["Cs", "2b", "1/3", "2/3", 0.2277], ["In", "2b", "1/3", "2/3", 0.8395], ["F", "6c", 0.1759, 0.8241, 0.7359], ["F", "6c", 0.4818, 0.5182, 0.9604]], "relaxed_in": "r²SCAN", "starting_structure": "a calculated one from the Alexandria database"}, "values": {"band_gap_eV": 0.44, "gap_type": null, "least_direct_gap_eV": null, "band_gap_with_spin_orbit_eV": null, "sizes_of_the_largest_moments_within_atomic_spheres_μB": {"F": 0.2}}, "ground_state": {"method": "r²SCAN", "program": "dft", "energy_above_hull_meV_per_atom": 93, "band_gap_eV": 0.0, "magnetic_order": "ferromagnetic", "kind_of_order_is_decided_in_this_method": false}, "notes_on_the_results": {"notes": ["By itself the majority spin has a gap of 8.57 eV, and the minority spin one of 0.44.", "The band edges were sought over the whole zone, but the least direct gap wasn't.", "HSE06's state is the lowest that the DFT code found in a search among other orbitals, spin states and valences, in the ground state's cell and magnetic order.", "It lies 9.7 meV per atom below the state that HSE06 reaches without a search, which has no gap.", "Its orbitals appear to be complex ones, which carry currents even without spin–orbit coupling, since the DFT code gave up the symmetry between k and −k for them.", "Exact exchange can favour those in a structure that is held symmetric, whereas a distortion might favour real orbitals, with another gap.", "The search can miss a lower state, and doesn't try orders of the charges or orbitals that need a larger cell.", "The gap is from a k-mesh of 75 points, and changes by under 1% on one of 196.", "The remaining notes are on the crystal's structure and ground state.", "The magnetic order is undecided, since the lowest states are too close to rank with confidence.", "The crystal's carriers and moments are those of holes in its anions' p bands. A functional without exact exchange spreads such holes too far, and so can a hybrid on the same symmetric structure. A real crystal would probably trap them, on single anions or in bonds between two, and not be a magnetic metal."]}, "run_times": {"this_property": ["HSE06 single point (18 atoms, 75 k-points, spin-polarised): 3.7 min on 16 vCPUs (Intel Xeon).", "HSE06 search for a lower state of the electrons (18 atoms, 75 k-points, spin-polarised): 51 min on 16 vCPUs (Intel Xeon).", "HSE06 single point with a search for the band edges (18 atoms, 75 k-points, spin-polarised): 13 min on 16 vCPUs (Intel Xeon).", "HSE06 single point with a search for the band edges, on a denser k-mesh (18 atoms, 196 k-points, spin-polarised): 14 min on 16 vCPUs (Intel Xeon).", "Together these used 22 vCPU-hours."]}}